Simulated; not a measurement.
{"formula": "TaV2Se4S2", "space_group": "P3m1", "property": "Bader charges", "method": {"name": "r²SCAN+rVV10, with Bader's analysis of the density", "program": "our DFT code", "known_error": "In our tests on over 100 crystals, our DFT code's and VASP's mean charges of an element differed by 0.01 e in the median, and by about 0.3 e at most, in perchlorates, where our DFT code's match a calculation with all the electrons."}, "notes": ["A Bader charge is not an oxidation state: in a salt it's usually smaller, and in an alloy it also counts how the atoms share the space.", "Our own script averages the atoms' charges, and gives any maximum of the density on a bond between two like atoms of a non-metal or metalloid to those atoms.", "Electrons between the atoms, as in an electride, count as an atom's unless the density has a maximum there.", "The values leave out spin–orbit coupling.", "The remaining notes are on the crystal's structure and ground state.", "Without a U, r²SCAN+rVV10 can turn an insulating sulfide or selenide with moments into a metal, as r²SCAN did GaV₄S₈ in our tests, though most such metals had no gap in HSE06 either.", "r²SCAN+rVV10 can give a metal moments that are too large, or that the real one lacks, and can choose the wrong order."], "caution": "The crystal's structure or ground state is in some doubt; see the notes after the results.", "values": {"mean_charges_e": {"Ta": 1.86, "V": 1.36, "Se": -0.67, "S": -0.94}, "mean_basin_volumes_Å3": {"Ta": 12.6, "V": 9.9, "Se": 26.5, "S": 24.6}}, "structure": {"cell": {"a": 3.33, "c": 19.511}, "sites": [["Ta", "1a", 0, 0, 0], ["V", "1a", 0, 0, 0.3485], ["V", "1b", "1/3", "2/3", 0.6772], ["Se", "1a", 0, 0, 0.596], ["Se", "1a", 0, 0, 0.7582], ["Se", "1b", "1/3", "2/3", 0.2674], ["Se", "1b", "1/3", "2/3", 0.4296], ["S", "1b", "1/3", "2/3", 0.0797], ["S", "1b", "1/3", "2/3", 0.9202]], "relaxed_in": "r²SCAN+rVV10", "starting_structure": "a calculated one from the Alexandria database"}, "ground_state": {"method": "r²SCAN+rVV10", "program": "our DFT code", "energy_above_hull_meV_per_atom": 34, "magnetic_order": "ferrimagnetic", "kind_of_order_is_decided_in_this_method": false}, "notes_on_the_results": {"notes": ["The remaining notes are on the crystal's structure and ground state.", "The magnetic order is undecided, since the lowest states are too close to rank with confidence."]}, "run_times": {"this_property": ["Our DFT code, r²SCAN+rVV10 single point with Bader charges (9 atoms, 450 k-points, spin-polarised): 2.8 min on 16 vCPUs (AMD EPYC)."]}}